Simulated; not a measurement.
{"formula": "NiV2O6", "space_group": "Amm2", "property": "band gap", "method": {"name": "HSE06, without phonons or spin–orbit coupling", "program": "dft", "known_error": "In our tests on 44 magnetic insulators of 3d metals, HSE06 missed the measured gap, mostly an edge of absorption, by 0.7 eV on average, and was usually too wide."}, "notes": ["Whether the gap is direct is judged in the zone of the magnetic cell, which is twice as large as the crystal's primitive cell and folds its bands.", "Excitations within a partly filled d shell can absorb light far below this gap.", "The remaining notes are on the crystal's structure and ground state.", "r²SCAN+U can choose the wrong magnetic order, or give one to a crystal that really has none."], "caution": "The crystal's structure or ground state is in some doubt; see the notes after the results.", "structure": {"cell": {"a": 5.146, "b": 5.434, "c": 9.304}, "sites": [["Ni", "2a", 0, 0, 0], ["V", "2a", 0, 0, 0.384], ["V", "2b", 0.5, 0, 0.5135], ["O", "2a", 0, 0, 0.2083], ["O", "2b", 0.5, 0, 0.6821], ["O", "8f", 0.2428, 0.2218, 0.4513]], "relaxed_in": "r²SCAN+U (U = 2.4 eV on Ni and 1 eV on V)", "starting_structure": "a calculated one from the Alexandria database"}, "values": {"band_gap_eV": 3.23, "gap_type": "indirect", "least_direct_gap_eV": 3.34, "sizes_of_the_largest_moments_within_atomic_spheres_μB": {"Ni": 1.69}}, "ground_state": {"method": "r²SCAN+U", "program": "dft", "energy_above_hull_meV_per_atom": 99, "band_gap_eV": 2.15, "magnetic_order": "antiferromagnetic"}, "notes_on_the_results": {"notes": ["The remaining notes are on the crystal's structure and ground state.", "Another structure of this formula, a measured one (COD 2002496) in space group P-1, lies 99 meV per atom below the crystal."]}, "run_times": {"this_property": ["HSE06 single point with band energies (18 atoms, 36 k-points, bands at 5 k-points, spin-polarised): 71 s on 16 vCPUs (AMD EPYC)."]}}